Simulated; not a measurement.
{"material": "A free film of wurtzite (P6₃mc) AlN with (10-10) faces, 6 layers of cations thick, in a 2×1 cell, at its crystal's own lattice, with 2 × (HCl taken up) on each face of the cell", "series": ["A free film of wurtzite (P6₃mc) AlN with (10-10) faces, 6 layers of cations thick, in a 2×1 cell, at its crystal's own lattice, with both faces ended alike. What changes is the ending.", "A free film of a compound in the phase wurtzite (P6₃mc) with (10-10) faces, 6 layers of cations thick, in a 2×1 cell, at its crystal's own lattice, with 2 × (HCl taken up) on each face of the cell. What changes is the compound."], "method": "Plane-wave PAW DFT in VASP 6.6.1, with static nuclei and a 600 eV cutoff, on a neutral periodic film of Al24N24Cl4H4 with 14 Å of vacuum and a dipole correction. It was cut from the crystal's r²SCAN+rVV10 structure (indexed on a cell of 3.102, 3.102 and 4.970 Å at 90.0°, 90.0° and 120.0°), with a face of 6.203 × 4.970 Å at 90.0°. Energies are on a 2×2 k-mesh that is shifted off Γ. Levels are on a 2×4 one with Γ, which can miss a band's edge, and so are HSE06's energies, as differences from r²SCAN+rVV10's. One-shot HSE06 is HSE06's energy and levels on r²SCAN+rVV10's orbitals, without self-consistency. There is no vibrational energy, substrate or electrode. The learned potential PET-MAD, with an electrostatic term of ours, relaxed 660 arrangements of a face on 2 cuts of the crystal, with the inside held, and then 32 whole films. With its steps, r²SCAN+rVV10 relaxed 1 structure. No larger cell was searched, and no other phase unless the film fell into it. Its cations were cut only as they can be in the face's smallest cell. Every atom was free, with no symmetry. The other functionals' values are single points on that structure and on its crystal's. By our own marks, a film keeps its phase if at most a twentieth of its middle layers' bonds break, as few are new, and as vectors they lie within 0.28 Å of the crystal's on average. A bond that moves by over 1.2 Å counts as broken.", "known_errors": ["We have no measured energy for this sort of ending.", "The crystals' ionisation energies in HSE06, one-shot or self-consistent, against 9 from photoemission on oxides and GaN: 7% off on average (our mark is 10%), and 3 are too large in size; the changes between them are 71% off (mark 50%), and 24 of 27 go the right way. This missed our marks.", "A search with twice the effort, from another seed, found a lower form, by over 0.02 J/m², in 3 of 34 films with an ending or moved ions that keep their phase. The largest gain was 0.09 J/m², or 8% of their mean surface energy.", "The records give the forms so found, but a film with no such start may have missed as much.", "With hydrogen on the faces, the levels depend on which of several nearly tied arrangements is lowest. In 33 of our first 94 watered films with several forms, those within 0.1 eV of each other differed by over 0.5 eV in the vacuum's step, and by up to 1.9 eV, or 30% of an ionisation energy.", "In PBEsol, Quantum ESPRESSO's energies for each area differ from VASP's by 1.1% on average, in 82 of our bare films.", "On average over the 39 of our bare AlN films that had both, one-shot HSE06 differs from self-consistent HSE06 by 0.2% in the energy for each area, +0.12 eV (+1.9%) in the ionisation energy and +0.01 eV (+0.3%) in the gap."], "thickness_at_the_crystal's_density_nm": 1.61, "r²SCAN+rVV10_phase": "Of the 48 bonds that its middle has as cut, it has broken 0, and it has made 0 new. As vectors they lie 0.00 Å from the crystal's. The coordination there is 4.0. So it keeps its phase.", "energies": {"about": "The film's energy over that of its crystal and the gases, for the area of its two faces, so it's their mean. The cell takes up 4 HCl, as free molecules at 0 K.", "surface_energy_J_per_m2": {"r²SCAN+rVV10": -0.766, "r²SCAN": -0.793, "PBEsol": -0.756, "LDA": -0.958, "one-shot HSE06": -0.739}, "the_compound's_usual_phase": "wurtzite (P6₃mc)", "the_film's_energy_over_that_phase's_crystal_and_the_gases_meV_per_cation": {"r²SCAN+rVV10": -122.7, "r²SCAN": -127.2, "PBEsol": -121.2, "LDA": -153.6, "one-shot HSE06": -118.6}, "coverage": "6.49 × (HCl taken up) per nm²", "energy_of_the_change_from_the_bare_film_eV": {"for": "each (HCl taken up)", "r²SCAN+rVV10": -3.28, "r²SCAN": -3.118, "PBEsol": -2.992, "LDA": -3.292, "one-shot HSE06": -2.987, "methods_agree_on_the_sign": "yes"}}, "r²SCAN+rVV10_stress": {"about": "The film's stress beyond its crystal's, as the mean of its two faces. It's positive where a face would shrink, and x is along the cell's first axis.", "surface_stress_N_per_m": {"xx": -2.88, "yy": -1.67, "xy": 0.0}}, "r²SCAN+rVV10_polarisation": {"cations'_mean_shift_against_the_anions_along_x_y_and_the_normal_A": {"in_the_crystal": [0.0, 0.588, 0.0], "in_the_film's_middle": [0.0, 0.588, 0.0]}, "about_that_shift": "The film's is the crystal's, plus the mean change in each middle cation's offset from the centre of the 5 anions that are its nearest in the unstrained crystal.", "that_shift_in_the_middle_along_the_crystal's_as_percent_of_it": 100}, "levels_eV": {"the_top's_vacuum_over_the_bottom's": {"r²SCAN+rVV10": 0.0, "r²SCAN": 0.0, "PBEsol": 0.0, "LDA": 0.0}, "about_the_edges": "Against the vacuum beside each face. The film's own edges are its last filled and first empty levels, wherever in the film they lie. The crystal's edges are those of the bulk, placed by the mean potential at the middle layers' cations, so they leave out surface states and confinement.", "the_film's_own_edges": {"r²SCAN+rVV10": {"top": {"ionisation_energy": 7.03, "electron_affinity": 3.28}, "bottom": {"ionisation_energy": 7.03, "electron_affinity": 3.28}, "gap": 3.75}, "one-shot HSE06": {"top": {"ionisation_energy": 7.68, "electron_affinity": 3.15}, "bottom": {"ionisation_energy": 7.69, "electron_affinity": 3.15}, "gap": 4.54}}, "the_crystal's_edges": {"r²SCAN+rVV10": {"top": {"ionisation_energy": 8.42, "electron_affinity": 3.51}, "bottom": {"ionisation_energy": 8.42, "electron_affinity": 3.51}, "gap": 4.92}, "one-shot HSE06": {"top": {"ionisation_energy": 8.98, "electron_affinity": 3.39}, "bottom": {"ionisation_energy": 8.99, "electron_affinity": 3.39}, "gap": 5.6}}, "change_in_the_crystal's_ionisation_energy_from_the_bare_film_as_the_faces'_mean": {"r²SCAN+rVV10": 2.17, "one-shot HSE06": 2.18, "methods_agree_on_the_sign": "yes"}}, "r²SCAN+rVV10_structure": {"about": "Coordinations are Hoppe's effective ones, with their weighted bond lengths. An anion's charge is Bader's, with its hydrogens'. A face's anions are those down to 1.2 Å under its outer layer of cations.", "space_group_within_0.05_A": "Pmc2_1", "its_cut_leaves_two_like_faces": true, "the_crystal": {"coordination": 4.0, "bond_A": 1.888, "bader_charge_e": 2.42, "anions": ["4 N on 4 cations at 1.89 Å, -2.42 e"]}, "layers_of_cations_from_the_top": {"coordination": [3.9, 4.0, 4.0, 4.0, 4.0, 3.9], "bond_A": [1.92, 1.888, 1.888, 1.888, 1.888, 1.92], "bader_charge_e": [2.42, 2.42, 2.42, 2.42, 2.42, 2.42]}, "spacings_between_them_A": [2.694, 2.687, 2.687, 2.687, 2.694], "their_changes_from_the_crystal's_percent": [0.3, 0.0, 0.0, 0.0, 0.3], "each_face's_anions_and_any_foreign_ones_inside": {"top": ["2 Cl on 1 cation at 2.11 Å, -0.80 e", "2 N on 4 cations at 1.89 Å, -2.41 e", "2 NH on 3 cations at 1.88 Å, -1.62 e"], "bottom": ["2 Cl on 1 cation at 2.11 Å, -0.80 e", "2 N on 4 cations at 1.89 Å, -2.41 e", "2 NH on 3 cations at 1.88 Å, -1.62 e"]}, "cell_A": [[6.203, 0.0, 0.0], [0.0, 4.97, 0.0], [0.0, 0.0, 32.5]], "fractional_positions": {"Cl": "0.5013 0.3784 0.7839; 0.0013 0.3772 0.7838; 0.0022 0.8755 0.2163; 0.5022 0.8816 0.2161", "H": "0.5015 0.9440 0.7481; 0.0016 0.9440 0.7481; 0.0015 0.4447 0.2520; 0.5015 0.4446 0.2519", "Al": "0.0016 0.4943 0.7213; 0.5016 0.4944 0.7213; 0.7516 0.0023 0.6926; 0.2516 0.0023 0.6926; 0.7516 0.4982 0.6380; 0.2516 0.4982 0.6380; 0.5015 0.9985 0.6102; 0.0015 0.9985 0.6102; 0.5016 0.4985 0.5552; 0.0016 0.4985 0.5552; 0.2515 0.9987 0.5276; 0.7515 0.9987 0.5276; 0.2515 0.4988 0.4725; 0.7515 0.4988 0.4725; 0.0015 0.9988 0.4449; 0.5015 0.9988 0.4449; 0.0015 0.4990 0.3899; 0.5015 0.4990 0.3899; 0.7518 0.9988 0.3621; 0.2518 0.9988 0.3621; 0.2515 0.5029 0.3075; 0.7516 0.5029 0.3075; 0.5016 0.9953 0.2788; 0.0016 0.9948 0.2788", "N": "0.0016 0.8738 0.7184; 0.5016 0.8739 0.7184; 0.7516 0.3796 0.6930; 0.2516 0.3796 0.6930; 0.7515 0.8800 0.6378; 0.2515 0.8800 0.6378; 0.5016 0.3801 0.6103; 0.0016 0.3801 0.6103; 0.5015 0.8802 0.5551; 0.0015 0.8802 0.5551; 0.2516 0.3803 0.5276; 0.7516 0.3803 0.5276; 0.2515 0.8804 0.4725; 0.7515 0.8804 0.4725; 0.0015 0.3805 0.4450; 0.5015 0.3805 0.4450; 0.5017 0.8806 0.3898; 0.0017 0.8806 0.3898; 0.2515 0.3806 0.3623; 0.7515 0.3806 0.3623; 0.2517 0.8803 0.3071; 0.7516 0.8803 0.3071; 0.5015 0.3748 0.2817; 0.0015 0.3741 0.2817"}}, "run_times": ["a crystal's r²SCAN+rVV10 relaxation in VASP, with steps from PET-MAD (4 atoms): 162 s on 8 vCPUs (AMD EPYC).", "a search of the faces with the learned potential PET-MAD, 7 runs (24 to 56 atoms): 114 to 333 s each on 16 vCPUs (AMD EPYC, Intel Xeon).", "a film's r²SCAN+rVV10 relaxation in VASP, with steps from PET-MAD, 2 runs (24 to 56 atoms): 207 to 941 s each on 16 vCPUs (AMD EPYC).", "relaxations with the learned potential PET-MAD, 4 runs (24 to 56 atoms): 24 to 59 s each on 8 vCPUs (AMD EPYC, Intel Xeon).", "a film's single points in VASP, in r²SCAN+rVV10, r²SCAN, PBEsol and the LDA, with Bader's charges by critic2, 2 runs (24 to 56 atoms): 264 to 821 s each on 16 vCPUs (AMD EPYC).", "a film's one-shot HSE06 single point in VASP, after one in r²SCAN+rVV10, 2 runs (24 to 56 atoms): 206 to 633 s each on 16 vCPUs (AMD EPYC).", "a crystal's single points in VASP, in r²SCAN+rVV10, r²SCAN, PBEsol and the LDA, with Bader's charges by critic2, 3 runs (4 to 8 atoms): 93 to 229 s each on 8 vCPUs (AMD EPYC).", "a crystal's one-shot HSE06 single point in VASP, after one in r²SCAN+rVV10, 3 runs (4 to 8 atoms): 56 to 110 s each on 8 vCPUs (AMD EPYC).", "a film's HSE06 single point in VASP, after one in r²SCAN+rVV10 (24 atoms): 991 s on 32 vCPUs (AMD EPYC).", "a crystal's HSE06 single point in VASP, after one in r²SCAN+rVV10 (4 atoms): 214 s on 16 vCPUs (AMD EPYC).", "a molecule's r²SCAN+rVV10 relaxation in VASP, and its single points in the other functionals (2 atoms): 239 s on 16 vCPUs (AMD EPYC)."]}